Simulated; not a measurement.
{"material": "amorphous SiO₂/largely crystalline HfO₂ with an oxide layer of 50% Gd and 50% Ge", "family": "dipole layers between amorphous silica and largely crystalline hafnia", "design": {"dopant": "Ge", "codopant": "Gd", "share": 50}, "added_cations_1e14_per_cm2": {"Gd": 3.63, "Ge": 3.63}, "method": "Learned potentials made this structure. NEP89 quenched the two films, and PET-MAD relaxed them, and then, with every mass set to 25 u, melted the middle of the stack at 5000 K, held it at 3200 K for 4.5 ps, cooled it to 1400 K in 9 ps and then to 100 K, and relaxed it. r²SCAN in VASP at 420 eV (PAW, Γ point, dipole correction) then relaxed it for up to 12 steps, towards 0.12 eV/Å. Atoms tagged 0 stayed where the potentials put them, and those tagged 2 moved as one body. A threshold shift is the vacuum step of a blank, which is the same stack with a layer of HfO₂, less this stack's. The learned potential is poor for open 4f shells, so it melted Y in place of Gd, and only the DFT relaxation tells the two apart. There Gd is trivalent, with its 4f electrons held in the core, so their levels are left out of the gap. Our DFT code has no PAW file of Eu, Gd or Yb with 4f in the core, so VASP calculated these cells. The undoped ones are our DFT code's.", "check_against_measurements": "This method missed its check: for six elements, differences between mean shifts were 0.32 V off, where 0.25 was allowed and predicting no change gives 0.44. That supports a large change's direction, and not its size. The other quantities are unchecked. Measured with Gd alone, in other stacks: about −0.35 V from a cap of unknown dose, though +0.11 V without the gate's silicon overlayer (Caraveo-Frescas et al., Applied Physics Letters, 2012). No measured shift was compared for Ge.", "limits": "There is no silicon channel, gate metal or fixed charge, and the layer was put at the interface by hand. The potentials have no explicit long-range electrostatics. PET-MAD's energies favour large dipoles more than r²SCAN's do, so it probably exaggerates differences between layers. The slab's free faces can set its gap. The melt's height is fixed by an assumed volume for each oxide, which the added thickness mostly repeats.", "note": "This is one small glass. Its step scatters from glass to glass by 0.6 to 1.2 V, depending on the layer, so only the mean of many is a prediction. A state's shares are of its weight inside VASP's PAW spheres, and another division would give other shares.", "zero_of_the_shifts": "The blank only adds HfO₂ to HfO₂, which should shift nothing, yet its vacuum step lies 0.26 ± 0.05 V from that of the stack with no layer, for an unknown cause. So the zero of these shifts is unsure by about that much, and those from the blank were mostly more negative than the measured ones.", "threshold_shift_of_all_cells_V": {"mean": -0.28, "standard_error": 0.069, "cells": 125, "mean_from_the_stack_with_no_layer": -0.024}, "left_out_of_the_mean_because": "the gap was under 0.2 eV", "r2SCAN": {"vacuum_step_hafnia_less_silica_eV": -0.143, "slab_gap_eV": 0.028, "highest_filled_state_shares": {"O": 0.88, "Si": 0.0, "Hf": 0.06, "Ge": 0.01, "Gd": 0.05}, "lowest_empty_state_shares": {"O": 0.53, "Si": 0.02, "Hf": 0.0, "Ge": 0.44, "Gd": 0.01}, "threshold_shift_V": -1.208, "largest_force_left_eV_per_angstrom": 1.553, "dopants": {"Gd": {"effective_coordination_number": 4.81, "oxygen_bond_angstrom": 2.245, "share_of_its_oxygens_on_Si": 0.5, "share_of_its_oxygens_on_Hf": 0.3}, "Ge": {"effective_coordination_number": 3.68, "oxygen_bond_angstrom": 1.765, "share_of_its_oxygens_on_Si": 0.29, "share_of_its_oxygens_on_Hf": 0.43}}, "Si_O_Si_bridges": 43, "oxygens_on_one_Si": 10, "O_O_bonds": 0}, "structure_from_the_learned_potentials": {"cell_angstrom": [10.5, 10.5, 29.0], "elements": "O O O O Si O O Si O Si O Si O O O O O Si Si O O Si Si Si O Si O O O Si O O O Si Si O O O Si O Si O O Si O Si O O Si O O O O O Si O O O O O O Si O Si Si O O O Si O O Si O O Hf O O O O O Hf O Hf Hf O O O Hf Hf O Hf Hf O O Hf Hf O O O O O O O O O Hf O O Hf Hf O O O O O O O Hf O O O Hf Hf Hf O Hf Hf O O O Hf O O O Hf O O O Hf O Hf O Hf O Ge O O Gd O O O O Gd O O Ge O Gd Ge Ge Gd O O O O O", "tags": "1110101011001110101010100111111101010000011100000000000110011100111100011122121222121121222221111111221212212122121121211121112222122112211121221111111111111111111111", "positions_angstrom": [[3.388, 6.953, 12.545], [7.254, 7.388, 9.869], [9.873, 2.899, 11.794], [5.884, 2.443, 5.46], [0.938, 2.573, 11.511], [0.564, 1.267, 5.375], [7.428, 2.12, 12.165], [8.22, 1.629, 8.26], [9.335, 6.273, 9.227], [4.769, 7.575, 11.984], [4.979, 0.571, 7.225], [3.121, 4.092, 7.643], [1.891, 5.701, 14.64], [0.496, 9.727, 9.475], [1.257, 7.276, 9.728], [8.508, 2.124, 5.22], [1.128, 9.48, 11.982], [9.2, 8.319, 5.837], [1.562, 8.648, 8.888], [8.0, 7.351, 5.231], [4.95, 2.727, 11.425], [5.835, 0.018, 8.478], [10.325, 9.628, 10.97], [1.862, 1.843, 8.737], [3.276, 1.653, 5.591], [4.387, 8.031, 8.901], [8.409, 2.084, 9.756], [3.189, 4.962, 8.98], [2.821, 9.905, 13.747], [4.517, 9.927, 13.875], [0.409, 5.897, 11.566], [4.699, 9.086, 15.232], [7.012, 6.582, 7.508], [10.299, 6.808, 10.433], [3.934, 6.487, 6.13], [3.109, 9.017, 9.17], [9.583, 1.3, 7.457], [5.411, 6.386, 5.435], [4.66, 1.943, 6.41], [0.157, 7.94, 5.188], [6.974, 6.236, 5.907], [1.279, 1.451, 12.666], [3.31, 1.906, 9.443], [8.75, 1.839, 11.306], [1.915, 0.639, 7.645], [9.534, 1.0, 5.853], [1.792, 3.168, 7.775], [2.84, 7.321, 5.27], [8.152, 7.243, 8.468], [7.395, 0.229, 8.072], [2.162, 9.77, 5.384], [4.149, 7.168, 7.571], [7.429, 4.682, 5.588], [3.195, 5.057, 6.355], [1.643, 8.293, 5.767], [3.421, 0.484, 11.508], [5.532, 0.697, 9.902], [9.048, 9.944, 5.586], [7.467, 2.858, 7.502], [9.613, 8.189, 11.018], [4.562, 7.293, 10.354], [6.312, 3.324, 12.111], [4.41, 3.12, 7.499], [1.981, 0.748, 6.0], [4.312, 1.5, 10.612], [0.843, 1.854, 9.995], [5.659, 8.939, 8.565], [2.065, 3.651, 11.562], [7.337, 3.072, 5.894], [9.196, 7.953, 7.44], [1.437, 8.235, 7.364], [2.178, 0.159, 12.461], [1.971, 7.877, 18.723], [0.385, 9.084, 20.199], [2.193, 0.505, 23.384], [0.441, 6.903, 23.808], [9.05, 3.592, 18.16], [2.197, 9.752, 21.8], [4.168, 0.394, 19.786], [5.694, 9.759, 21.796], [9.192, 0.506, 23.382], [5.694, 7.232, 21.997], [9.067, 9.596, 19.563], [5.693, 0.509, 23.381], [4.276, 4.27, 15.574], [9.405, 0.963, 18.757], [5.693, 1.982, 21.991], [7.513, 2.051, 18.427], [7.444, 8.346, 22.28], [7.444, 4.463, 23.753], [5.693, 5.758, 23.385], [0.445, 3.091, 22.282], [3.945, 4.462, 23.757], [9.307, 8.144, 18.068], [7.597, 6.922, 17.576], [0.422, 2.271, 18.218], [7.518, 7.38, 15.485], [8.481, 5.041, 14.35], [10.038, 7.721, 14.142], [2.238, 3.282, 18.262], [0.443, 4.461, 23.754], [9.194, 7.227, 21.988], [10.49, 2.797, 16.332], [7.446, 6.906, 23.807], [7.45, 8.559, 20.209], [7.444, 3.095, 22.28], [2.193, 7.224, 21.994], [5.642, 2.95, 18.362], [3.942, 8.344, 22.284], [9.244, 4.741, 19.78], [7.444, 9.713, 23.755], [0.442, 9.711, 23.751], [7.506, 3.23, 20.179], [2.194, 1.974, 21.993], [3.985, 8.372, 20.294], [4.151, 5.665, 19.215], [3.941, 6.904, 23.812], [5.67, 4.514, 19.661], [9.195, 1.977, 21.993], [3.897, 9.361, 17.909], [3.904, 3.355, 20.199], [2.368, 4.851, 19.466], [3.943, 3.095, 22.282], [8.835, 3.882, 16.088], [7.489, 5.722, 19.318], [2.412, 9.571, 19.621], [2.193, 5.755, 23.386], [5.693, 4.51, 21.799], [3.943, 1.654, 23.808], [3.945, 9.712, 23.757], [3.713, 1.855, 18.528], [7.442, 1.656, 23.806], [9.191, 9.755, 21.797], [0.352, 5.824, 19.261], [5.567, 9.312, 19.433], [9.194, 4.504, 21.796], [0.443, 1.652, 23.812], [0.325, 3.301, 20.097], [0.694, 7.134, 17.57], [7.066, 5.099, 16.687], [9.193, 5.757, 23.38], [6.966, 0.24, 18.898], [0.444, 8.34, 22.279], [2.196, 4.503, 21.801], [3.684, 8.398, 16.506], [4.234, 6.737, 16.084], [5.129, 0.873, 13.891], [6.015, 5.709, 14.831], [1.931, 8.178, 16.066], [6.029, 3.814, 13.619], [7.523, 2.34, 16.367], [5.016, 9.059, 12.56], [5.399, 2.351, 15.412], [6.1, 8.008, 17.968], [2.049, 5.565, 17.382], [7.483, 6.197, 11.312], [9.317, 0.297, 11.401], [1.63, 7.653, 13.844], [3.001, 5.393, 15.909], [9.011, 6.63, 14.91], [2.537, 5.558, 10.885], [9.646, 5.959, 16.504], [1.772, 0.775, 18.616], [4.066, 1.444, 16.712], [6.812, 4.529, 11.094], [6.069, 6.698, 12.475]]}, "structure_after_r2SCAN": {"cell_angstrom": [10.5, 10.5, 29.0], "elements": "O O O O Si O O Si O Si O Si O O O O O Si Si O O Si Si Si O Si O O O Si O O O Si Si O O O Si O Si O O Si O Si O O Si O O O O O Si O O O O O O Si O Si Si O O O Si O O Si O O Hf O O O O O Hf O Hf Hf O O O Hf Hf O Hf Hf O O Hf Hf O O O O O O O O O Hf O O Hf Hf O O O O O O O Hf O O O Hf Hf Hf O Hf Hf O O O Hf O O O Hf O O O Hf O Hf O Hf O Ge O O Gd O O O O Gd O O Ge O Gd Ge Ge Gd O O O O O", "tags": "1110101011001110101010100111111101010000011100000000000110011100111100011122121222121121222221111111221212212122121121211121112222122112211121221111111111111111111111", "positions_angstrom": [[3.352, 6.998, 12.492], [7.226, 7.427, 9.875], [9.862, 2.874, 11.771], [5.884, 2.443, 5.46], [0.923, 2.514, 11.515], [0.564, 1.267, 5.375], [7.437, 2.028, 12.21], [8.22, 1.629, 8.26], [9.263, 6.244, 9.265], [4.714, 7.608, 11.943], [4.979, 0.571, 7.225], [3.121, 4.092, 7.643], [1.859, 5.559, 14.4], [0.489, 9.708, 9.477], [1.246, 7.252, 9.699], [8.508, 2.124, 5.22], [1.141, 9.456, 11.978], [9.2, 8.319, 5.837], [1.562, 8.645, 8.886], [8.0, 7.351, 5.231], [4.96, 2.667, 11.445], [5.835, 0.018, 8.478], [10.334, 9.601, 10.982], [1.862, 1.843, 8.737], [3.276, 1.653, 5.591], [4.38, 8.036, 8.882], [8.359, 2.056, 9.77], [3.178, 4.952, 8.99], [2.84, 9.93, 13.771], [4.534, 9.851, 13.899], [0.351, 5.828, 11.531], [4.606, 8.815, 15.12], [7.012, 6.582, 7.508], [10.315, 6.792, 10.412], [3.934, 6.487, 6.13], [3.108, 9.008, 9.192], [9.583, 1.3, 7.457], [5.411, 6.386, 5.435], [4.66, 1.943, 6.41], [0.157, 7.94, 5.188], [6.974, 6.236, 5.907], [1.238, 1.41, 12.684], [3.311, 1.905, 9.44], [8.747, 1.798, 11.309], [1.915, 0.639, 7.645], [9.534, 1.0, 5.853], [1.792, 3.168, 7.775], [2.84, 7.321, 5.27], [8.152, 7.243, 8.468], [7.395, 0.229, 8.072], [2.162, 9.77, 5.384], [4.149, 7.168, 7.571], [7.429, 4.682, 5.588], [3.195, 5.057, 6.355], [1.643, 8.293, 5.767], [3.398, 0.47, 11.509], [5.516, 0.662, 9.909], [9.048, 9.944, 5.586], [7.467, 2.858, 7.502], [9.603, 8.159, 10.992], [4.603, 7.27, 10.313], [6.318, 3.213, 12.143], [4.41, 3.12, 7.499], [1.981, 0.748, 6.0], [4.293, 1.467, 10.611], [0.833, 1.812, 9.986], [5.664, 8.932, 8.55], [2.092, 3.549, 11.544], [7.337, 3.072, 5.894], [9.196, 7.953, 7.44], [1.437, 8.235, 7.364], [2.178, 0.142, 12.492], [2.166, 7.706, 18.452], [0.402, 8.837, 19.82], [2.218, 0.327, 23.053], [0.466, 6.725, 23.478], [9.121, 3.443, 17.931], [2.222, 9.573, 21.469], [4.171, 0.273, 19.613], [5.719, 9.581, 21.466], [9.217, 0.328, 23.051], [5.719, 7.054, 21.666], [9.058, 9.501, 19.329], [5.718, 0.33, 23.05], [4.168, 4.173, 15.49], [9.464, 0.831, 18.492], [5.718, 1.804, 21.66], [7.598, 1.888, 18.208], [7.47, 8.167, 21.949], [7.469, 4.285, 23.423], [5.718, 5.58, 23.054], [0.47, 2.913, 21.951], [3.97, 4.284, 23.426], [9.252, 8.085, 17.839], [7.546, 6.875, 17.539], [0.475, 2.139, 17.957], [7.481, 7.305, 15.443], [8.502, 4.912, 14.22], [9.902, 7.589, 13.953], [2.275, 3.125, 17.986], [0.468, 4.283, 23.423], [9.219, 7.049, 21.657], [10.546, 2.684, 16.066], [7.472, 6.727, 23.476], [7.476, 8.343, 19.866], [7.469, 2.917, 21.949], [2.218, 7.046, 21.663], [5.675, 2.734, 18.038], [3.967, 8.165, 21.953], [9.262, 4.634, 19.513], [7.469, 9.535, 23.424], [0.467, 9.532, 23.42], [7.525, 3.078, 19.867], [2.219, 1.796, 21.662], [4.029, 8.228, 19.995], [4.144, 5.466, 18.907], [3.966, 6.726, 23.481], [5.677, 4.346, 19.331], [9.22, 1.799, 21.662], [3.869, 9.364, 17.72], [3.938, 3.177, 19.886], [2.374, 4.672, 19.241], [3.968, 2.916, 21.951], [8.914, 3.752, 15.921], [7.498, 5.588, 19.152], [2.432, 9.426, 19.374], [2.218, 5.576, 23.055], [5.718, 4.332, 21.468], [3.968, 1.476, 23.477], [3.97, 9.534, 23.426], [3.695, 1.675, 18.323], [7.467, 1.478, 23.475], [9.216, 9.576, 21.466], [0.335, 5.798, 19.205], [5.571, 9.207, 19.219], [9.219, 4.326, 21.465], [0.468, 1.474, 23.481], [0.385, 3.192, 19.788], [0.583, 7.048, 17.614], [7.0, 4.996, 16.626], [9.218, 5.579, 23.049], [7.062, 0.098, 18.771], [0.469, 8.162, 21.948], [2.221, 4.325, 21.47], [3.557, 8.223, 16.464], [4.027, 6.572, 16.03], [5.293, 0.726, 13.929], [5.986, 5.711, 14.862], [1.794, 8.081, 15.998], [6.028, 3.83, 13.574], [7.626, 2.2, 16.176], [5.022, 9.055, 12.517], [5.412, 2.352, 15.387], [5.973, 7.89, 17.726], [1.822, 5.395, 17.23], [7.144, 6.115, 11.122], [9.32, 0.264, 11.406], [1.536, 7.628, 13.869], [2.814, 5.212, 15.799], [8.933, 6.508, 14.828], [2.54, 5.492, 10.968], [9.614, 5.875, 16.416], [1.782, 0.642, 18.41], [4.045, 1.218, 16.496], [6.865, 4.394, 11.024], [6.022, 6.651, 12.37]]}, "run_times": ["melt and quench of 2 cells with the learned potential PET-MAD, 64 runs (166 atoms): 2,104 to 4,694 s each on 4 vCPUs (AMD EPYC, Intel Xeon).", "r²SCAN relaxation in VASP, 128 runs (166 atoms): 551 to 18,823 s each on 16 vCPUs (AMD EPYC, Intel Xeon).", "HSE06 single point in VASP, 4 runs (166 atoms): 1,430 to 2,333 s each on 16 vCPUs (AMD EPYC, Intel Xeon)."]}